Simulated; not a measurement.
{"formula": "YAu2Ga4", "space_group": "Pnma", "property": "electric field gradients and quadrupole couplings", "method": {"name": "r²SCAN", "program": "dft", "known_error": "These runs use's own PAW data, which differ from the ground state's."}, "notes": ["The gradients are for atoms at rest. Vzz is the tensor's principal value of largest size. A coupling is the size of eQVzz/h, for the isotope's tabulated quadrupole moment Q (Stone, IAEA, INDC(NDS)-0833, 2021). A site's number counts its element's sites in the structure's order.", "Spin–orbit coupling is left out, which can move the gradients at and beside Au. In our tests it moved some heavy elements' by next to nothing, and Bi's in Bi₂Se₃ by over half."], "caution": "Some of these results are doubtful; see the notes after them.", "values": {"sites": {"Y": {"Vzz_1e21_V_per_m2": 3.57, "asymmetry": 0.43}, "Au1": {"Vzz_1e21_V_per_m2": 5.18, "asymmetry": 0.33, "Vzz_axis": "at 68° to its shortest bond (to Ga)", "isotope": "197Au", "quadrupole_coupling_size_MHz": 68.5, "highest_NQR_line_MHz": 34.8}, "Au2": {"Vzz_1e21_V_per_m2": 4.37, "asymmetry": 0.34, "Vzz_axis": "at 79° to its shortest bond (to Ga)", "isotope": "197Au", "quadrupole_coupling_size_MHz": 57.8, "highest_NQR_line_MHz": 29.5}, "Ga1": {"Vzz_1e21_V_per_m2": -4.11, "asymmetry": 0.47, "isotope": "69Ga", "quadrupole_coupling_size_MHz": 17.0, "highest_NQR_line_MHz": 8.81}, "Ga2": {"Vzz_1e21_V_per_m2": 5.35, "asymmetry": 0.09, "isotope": "69Ga", "quadrupole_coupling_size_MHz": 22.1, "highest_NQR_line_MHz": 11.1}, "Ga3": {"Vzz_1e21_V_per_m2": -3.49, "asymmetry": 0.92, "isotope": "69Ga", "quadrupole_coupling_size_MHz": 14.4, "highest_NQR_line_MHz": 8.17}, "Ga4": {"Vzz_1e21_V_per_m2": 5.65, "asymmetry": 0.05, "isotope": "69Ga", "quadrupole_coupling_size_MHz": 23.3, "highest_NQR_line_MHz": 11.7}}}, "structure": {"cell": {"a": 17.104, "b": 4.359, "c": 6.927}, "sites": [["Y", "4c", 0.1426, 0.25, 0.0222], ["Au", "4c", 0.2136, 0.25, 0.5378], ["Au", "4c", 0.4681, 0.25, 0.7444], ["Ga", "4c", 0.0623, 0.25, 0.4623], ["Ga", "4c", 0.3132, 0.25, 0.2383], ["Ga", "4c", 0.3171, 0.25, 0.8296], ["Ga", "4c", 0.4611, 0.25, 0.3627]], "relaxed_in": "r²SCAN", "starting_structure": "a calculated one from the Alexandria database"}, "ground_state": {"method": "r²SCAN", "program": "dft", "energy_above_hull_meV_per_atom": 8, "magnetic_order": "none"}, "notes_on_the_results": {"notes": ["At Au1, a coarser mesh of k-points changes the gradient by 13%.", "At Au2, a coarser mesh of k-points changes the gradient by 9%.", "By Löwdin's projections in the DFT code, Au1's d orbitals hold 9.49 electrons, and dxy + dx²−y² − (dxz + dyz)/2 − dz² is −0.01, with z along the axis of Vzz; Au2's d orbitals hold 9.49 electrons, and dxy + dx²−y² − (dxz + dyz)/2 − dz² is −0.02, with z along the axis of Vzz. These counts move charge from anions to cations, so they compare only between sites with like neighbours, and to about 0.03 electron. A positive imbalance makes Vzz more positive, but uneven p orbitals, which aren't counted, often outweigh it.", "The gradient at Au1 and Au2 is less sure than the known error says. Those of linear gold(I) were 11 to 38% too small, and those of square-planar gold(III) up to 1.9 mm/s off, most of all where the measured one is near zero.", "At Y, Ga1, Ga2, Ga3 and Ga4, a coarser mesh of k-points may change the gradient by up to a quarter, or by 0.04 × 10²¹ V/m² where it is small.", "Where the asymmetry is near 1, Vzz's sign and axis say little."]}, "run_times": {"this_property": ["r²SCAN single point with electric field gradients (28 atoms, 192 k-points): 4.3 min on 4 vCPUs (Intel Xeon).", "r²SCAN single point with electric field gradients on a coarser k-mesh as a check (28 atoms, 100 k-points): 1.8 min on 4 vCPUs (Intel Xeon).", "r²SCAN single point (28 atoms, 160 k-points): 68 s on 16 vCPUs (Intel Xeon).", "Together these used 43 vCPU-minutes."]}}